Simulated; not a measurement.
{"formula": "Y4Ni3Zn", "space_group": "Pmm2", "property": "optical response and colour of a metal", "method": {"name": "r²SCAN", "program": "dft", "known_error": "In our tests on 21 metals, its reflectance near 633 nm missed the measured one by 4 percentage points in the median, but by 19 to 28 in copper, TiN and AuAl₂, and in an earlier test by 38 in VN."}, "notes": ["The spectrum is that of independent particles, without local fields or spin–orbit coupling. The free electrons' damping isn't calculated, but taken as 0.1 eV. The transitions between bands are smeared by 0.1 eV, and their lifetimes, which would smooth peaks and dips, are left out.", "A reflectance is a flat surface's at normal incidence, and the colour is that of its mirror reflection in daylight. They and ε are means over polarisations. The film is free-standing and has that mean ε, and the sunlight is AM1.5G. The sphere is far smaller than the wavelength, and a value for a range is a mean over photon energy.", "The lowest plasmon is taken as the first energy at which ε₁ rises through zero with an ε₂ under 2, or under 5 if that zero is sharp. The strongest peak of energy loss can lie far higher. Over 8 eV ε₁ often grazes zero, so the plasmon can be many eV wide, and another zero could have counted. Its energy hasn't been tested against measurement."], "values": {"unscreened_plasma_energy_of_free_electrons_eV": 3.29, "least_unscreened_plasma_energy_over_polarisations_eV": 2.04, "polarisation_of_plasmon_and_onset": "along b", "lowest_plasmon_eV": 13.0, "interband_onset_eV": null, "reflectance_percent": {"450 nm": 54, "550 nm": 57, "633 nm": 58, "650 nm": 58}, "permittivity_at_633_nm": {"ε1": -4.9, "ε2": 18}, "interband_ε2": {"0.5 eV": 72, "0.75 eV": 52, "1 eV": 39, "1.25 eV": 30, "1.5 eV": 23, "2 eV": 17, "3 eV": 10, "5 eV": 4.6}, "plasmonic_quality_−ε1/ε2_at_633_nm": 0.27, "colour_CIELAB": {"L*": 80, "a*": 0, "b*": 2, "C*": 2}, "sunlight_absorbed_by_an_opaque_piece_percent": 38, "daylight_through_a_10_nm_film_percent": 27, "width_of_hyperbolic_range_eV": 0.0, "absorption_of_a_small_sphere_in_water_um2_per_um3": {"400 to 700 nm": 20, "700 to 1350 nm": 5.5}, "mean_interband_ε2_from_800_to_2500_nm": 41}, "structure": {"cell": {"a": 3.762, "b": 4.32, "c": 10.242}, "sites": [["Y", "1a", 0, 0, 0], ["Y", "1b", 0, 0.5, 0.2935], ["Y", "1c", 0.5, 0, 0.5059], ["Y", "1d", 0.5, 0.5, 0.7726], ["Ni", "1a", 0, 0, 0.7091], ["Ni", "1b", 0, 0.5, 0.5716], ["Ni", "1c", 0.5, 0, 0.2108], ["Zn", "1d", 0.5, 0.5, 0.0751]], "relaxed_in": "r²SCAN", "starting_structure": "a calculated one from the Alexandria database"}, "ground_state": {"method": "r²SCAN", "program": "dft", "energy_above_hull_meV_per_atom": 16, "magnetic_order": "none"}, "notes_on_the_results": {"notes": ["The free electrons' plasma energy is 3.29 eV (3.7 along a, 3.8 along b and 2.0 along c). The plasmon is given for light polarised along b, where the crystal conducts best. That polarisation's ε₁ first rises through zero at 4.15 eV, but with an ε₂ of 6.1 that is too damped to count as a plasmon. The lowest zero that is sharp, or has little loss, is the plasmon at 13.00 eV.", "For light polarised along b, the ε₂ of the transitions between bands is already over 1 at 0.3 eV, the lowest energy that is looked at, so no onset is given. A clear window, in which it stays under 1 just above the plasmon, is looked for only where the plasmon lies under 5 eV.", "The absorption of a small sphere of it in water has no strong, clear peak between 0.5 and 5 eV, but rises to 92 μm² per μm³ by 5 eV. The sphere's plasmon needs ε₁ near −3.5 and a small ε₂.", "From 0.3 eV, the lowest energy that is looked at, to 1.00 eV, ε₁ is negative for one polarisation and positive for another, and that is the widest of several such stretches. But to count as hyperbolic it has to be larger in size than ε₂ in both, and no such range is 0.05 eV wide. Within that stretch it comes nearest at 0.30 eV, where ε is −75 + 144i along a, −98 + 209i along b and 48 + 112i along c."]}, "run_times": {"this_property": ["r²SCAN single point with independent-particle optics (8 atoms, 336 k-points, 168-point k-mesh for the optics, 141 bands, k·p interpolation between the k-points): 1.7 min on 4 vCPUs (AMD EPYC)."]}}